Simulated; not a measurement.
{"formula": "Sr2Pt2GaSn3", "space_group": "Cm", "property": "optical response and colour of a metal", "method": {"name": "r²SCAN", "program": "dft", "known_error": "In our tests on 21 metals, its reflectance near 633 nm missed the measured one by 4 percentage points in the median, but by 19 to 28 in copper, TiN and AuAl₂, and in an earlier test by 38 in VN."}, "notes": ["The spectrum is that of independent particles, without local fields or spin–orbit coupling. The free electrons' damping isn't calculated, but taken as 0.1 eV. The transitions between bands are smeared by 0.1 eV, and their lifetimes, which would smooth peaks and dips, are left out.", "A reflectance is a flat surface's at normal incidence, and the colour is that of its mirror reflection in daylight. They and ε are means over polarisations. The film is free-standing and has that mean ε, and the sunlight is AM1.5G. The sphere is far smaller than the wavelength, and a value for a range is a mean over photon energy.", "The lowest plasmon is taken as the first energy at which ε₁ rises through zero with an ε₂ under 2, or under 5 if that zero is sharp. The strongest peak of energy loss can lie far higher. Over 8 eV ε₁ often grazes zero, so the plasmon can be many eV wide, and another zero could have counted. Its energy hasn't been tested against measurement."], "structure": {"cell": {"a": 11.783, "b": 4.361, "c": 7.561, "beta": 89.99}, "sites": [["Sr", "2a", 0, 0, 0], ["Sr", "2a", 0.1216, 0, 0.4812], ["Pt", "2a", 0.2685, 0, 0.0116], ["Pt", "2a", 0.8405, 0, 0.4988], ["Ga", "2a", 0.7298, 0, 0.1963], ["Sn", "2a", 0.4, 0, 0.7038], ["Sn", "2a", 0.4078, 0, 0.2997], ["Sn", "2a", 0.7061, 0, 0.8053]], "relaxed_in": "r²SCAN", "starting_structure": "a calculated one from the Open Quantum Materials Database"}, "values": {"unscreened_plasma_energy_of_free_electrons_eV": 4.17, "least_unscreened_plasma_energy_over_polarisations_eV": 3.75, "polarisation_of_plasmon_and_onset": "in the direction in which the crystal conducts best", "lowest_plasmon_eV": 12.63, "interband_onset_eV": null, "reflectance_percent": {"450 nm": 46, "550 nm": 46, "633 nm": 47, "650 nm": 47}, "permittivity_at_633_nm": {"ε1": 1.3, "ε2": 14}, "interband_ε2": {"0.5 eV": 44, "0.75 eV": 34, "1 eV": 25, "1.25 eV": 19, "1.5 eV": 15, "2 eV": 14, "3 eV": 13, "5 eV": 5.9}, "colour_CIELAB": {"L*": 74, "a*": 2, "b*": 0, "C*": 2}, "sunlight_absorbed_by_an_opaque_piece_percent": 45, "daylight_through_a_10_nm_film_percent": 32, "width_of_hyperbolic_range_eV": 0.0, "absorption_of_a_small_sphere_in_water_um2_per_um3": {"400 to 700 nm": 18, "700 to 1350 nm": 7.9}, "mean_interband_ε2_from_800_to_2500_nm": 26}, "ground_state": {"method": "r²SCAN", "program": "dft", "energy_above_hull_meV_per_atom": 28, "magnetic_order": "none"}, "notes_on_the_results": {"notes": ["The free electrons' plasma energy is 4.17 eV (4.4 along b, 4.4 along c and 3.8 along a). The plasmon is given for light polarised in the direction in which the crystal conducts best. That polarisation's ε₁ first rises through zero at 1.67 eV, but with an ε₂ of 13 that is too damped to count as a plasmon. The lowest zero that is sharp, or has little loss, is the plasmon at 12.63 eV.", "For light polarised in the direction in which the crystal conducts best, the ε₂ of the transitions between bands is already over 1 at 0.3 eV, the lowest energy that is looked at, so no onset is given. A clear window, in which it stays under 1 just above the plasmon, is looked for only where the plasmon lies under 5 eV.", "At 633 nm, by axis, ε is −1.3 + 14i nearly perpendicular to the bc plane, 2.1 + 13i along b and 3.2 + 17i at 6° from c. Depending on the polarisation, the reflectance runs from 44 to 49%, a contrast of 4 points by the unrounded values.", "The absorption of a small sphere of it in water has no strong, clear peak between 0.5 and 5 eV, but rises to 78 μm² per μm³ by 5 eV. The sphere's plasmon needs ε₁ near −3.5 and a small ε₂.", "From 1.65 eV to 6.29 eV, ε₁ is negative for one polarisation and positive for another, and that is the widest of several such stretches. But to count as hyperbolic it has to be larger in size than ε₂ in both, and no such range is 0.05 eV wide. Within that stretch it comes nearest at 5.08 eV, where ε is −2.9 + 5.1i along c and 1.3 + 5.7i perpendicular to the bc plane."]}, "run_times": {"this_property": ["r²SCAN single point with independent-particle optics (8 atoms, 300 k-points, 132 bands, k·p interpolation between the k-points): 1.9 min on 4 vCPUs (AMD EPYC)."]}}